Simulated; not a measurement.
{"formula": "K3SbSe3", "space_group": "P2_13", "property": "surface energy and band edges", "of": {"face": "(1 0 0)", "termination": "Se, with 2 K at 0.37 Å beneath it as cut"}, "method": {"name": "r²SCAN+rVV10 on a slab, with HSE06 for the band edges that are marked so", "program": "dft", "known_error": "In our tests on ten faces, ionisation energies were on average 0.4 eV off in HSE06 and 0.8 in r²SCAN, and up to 1.1 and 1.7 too low (MgO), and seven faces' affinities 0.3 and 0.4 eV off on average, and up to 0.9 and 1.2; the surface energy is untested."}, "notes": ["The cut breaks 12.7 K–Se (3.24 to 3.53 Å) bonds per nm², for the two new faces together.", "The slab is bare and stoichiometric. A learned potential (PET-OMat) chose its cut and starting positions, from which r²SCAN+rVV10 relaxed it, with its middle held. A reconstruction may have been missed.", "The values leave out spin–orbit coupling.", "The remaining notes are on the crystal's structure and ground state.", "The gap in r²SCAN+rVV10 is typically 20 to 30% too narrow, by our tests."], "values": {"surface_energy_J_per_m2": 0.31, "ionisation_energy_eV": 4.39, "electron_affinity_eV": 1.76, "ionisation_energy_hse06_eV": 4.67, "electron_affinity_hse06_eV": 1.57, "gap_at_face_eV": 2.62, "tensile_surface_stress_averaged_over_directions_N_per_m": 0.3, "outer_atoms_move_out_from_slab_middle_A": {"Se": 0.05}}, "structure": {"cell": {"a": 9.711}, "sites": [["K", "4a", 0.0751, 0.0751, 0.0751], ["K", "4a", 0.3138, 0.3138, 0.3138], ["K", "4a", 0.8203, 0.8203, 0.8203], ["Sb", "4a", 0.5313, 0.5313, 0.5313], ["Se", "12b", 0.0023, 0.2215, 0.3936]], "relaxed_in": "r²SCAN+rVV10", "starting_structure": "a measured one from the Crystallography Open Database", "slab": {"atoms": 84, "thickness_A": 29.1, "surface_cell": {"a": 9.71, "b": 9.71, "gamma": 90.0}}}, "ground_state": {"method": "r²SCAN+rVV10", "program": "dft", "energy_above_hull_meV_per_atom": 0, "magnetic_order": "none"}, "run_times": {"this_property": ["The learned potential PET-OMat, first guess at the structure, which DFT may not use (28 atoms): 18 s on 4 vCPUs (AMD EPYC).", "The learned potential PET-OMat, screening and relaxations of candidate slabs, 3 runs (at most 128 atoms): from 1.8 min (1 face) to 5.5 min (8 faces) on 16 vCPUs (AMD EPYC), summing to 9.4 min.", "r²SCAN+rVV10 relaxation in a fixed cell, 9 runs (cell with vacuum): from 41 s (56 atoms, 4 k-points, 5 steps) to 5.7 min (140 atoms, 2 k-points, 7 steps) on 16 vCPUs, summing to 27 min.", "r²SCAN+rVV10 relaxation in a fixed cell (84 atoms, 2 k-points, cell with vacuum, 6 steps): 6 s on one H100 GPU.", "r²SCAN+rVV10 single point, 13 runs (cell with vacuum): from 29 s (56 atoms, 2 k-points) to 2.9 min (140 atoms, 3 k-points) on 16 vCPUs, summing to 19 min.", "r²SCAN+rVV10 single point, 3 runs (28 atoms): from 24 s (3×3×3 k-mesh) to 56 s (24 k-points) on 4 vCPUs, summing to 2.1 min.", "r²SCAN+rVV10 single point (56 atoms, 6 k-points, cell with vacuum): 4 s on one H100 GPU.", "r²SCAN+rVV10 single point with band energies, 5 runs (cell with vacuum): from 3.3 min (84 atoms, 6 k-points, bands at 12 k-points) to 13 min (140 atoms, 3 k-points, bands at 9 k-points) on 16 vCPUs (Intel Xeon), summing to 39 min.", "r²SCAN+rVV10 single point with band energies (28 atoms, 3×3×3 k-mesh, bands at 1 k-point): 39 s on 4 vCPUs (Intel Xeon).", "HSE06 single point with band energies (28 atoms, 3×3×3 k-mesh, bands at 4 k-points): 3.2 min on 32 vCPUs (Intel Xeon).", "HSE06 single point, 4 runs (cell with vacuum): from 3.0 min (56 atoms, 2 k-points) to 14 min (84 atoms, 2 k-points) on 16 vCPUs (Intel Xeon), summing to 25 min.", "Together these used 34 vCPU-hours and 10 s of an H100.", "These runs were for 5 cuts of its faces together."]}}